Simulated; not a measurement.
{"formula": "FeAu3", "space_group": "P4/mmm", "property": "Mössbauer parameters", "of": {"nucleus": "197Au"}, "method": {"name": "r²SCAN", "program": "dft", "known_error": "Those of linear gold(I) were 11 to 38% too small, and those of square-planar gold(III) up to 1.9 mm/s off, most of all where the measured one is near zero. These runs use the DFT code's usual PAW data, as the ground state did."}, "notes": ["The hyperfine field rests on the calculated magnetic order, leaves out its orbital and dipolar parts, which can be as large, and isn't given as a value. It has hardly been tested at this nucleus, and may be several times off.", "Spin–orbit coupling is left out, which can move the gradients at and beside Au. In our tests it moved some heavy elements' by next to nothing, and Bi's in Bi₂Se₃ by over half.", "The gradients are those of the magnetic state, whose order, uneven filling of the orbitals or slight distortion can give a site a gradient or an asymmetry that the structure's symmetry forbids.", "The remaining notes are on the crystal's structure and ground state.", "r²SCAN puts the magnetic metals Cr, Fe and Co too low in energy beside many of their compounds, so one that has been made can seem unstable, most of all where that element is among its competing phases.", "r²SCAN can give a metal moments that are too large, or that the real one lacks, and can choose the wrong order."], "caution": "Some of these results are doubtful; see the notes after them.", "structure": {"cell": {"a": 2.853, "c": 8.046}, "sites": [["Fe", "1a", 0, 0, 0], ["Au", "1b", 0, 0, 0.5], ["Au", "2h", 0.5, 0.5, 0.2284]], "relaxed_in": "r²SCAN", "starting_structure": "a calculated one from the Alexandria database"}, "values": {"sites": {"Au1": {"isomer_shift_mm_per_s": null, "quadrupole_splitting_mm_per_s": 0.49, "Vzz_1e21_V_per_m2": 4.63, "asymmetry": 0, "Vzz_axis": "along c", "contact_hyperfine_field_T": null}, "Au2": {"isomer_shift_mm_per_s": null, "quadrupole_splitting_mm_per_s": 0.08, "Vzz_1e21_V_per_m2": 0.76, "asymmetry": 0, "Vzz_axis": "along c", "contact_hyperfine_field_T": null}}}, "ground_state": {"method": "r²SCAN", "program": "dft", "energy_above_hull_meV_per_atom": 38, "magnetic_order": "antiferromagnetic"}, "notes_on_the_results": {"notes": ["The parameters are for atoms at rest. Velocities are for the γ ray of 77.3 keV. The splitting has the sign of eQVzz, for the ground level's tabulated quadrupole moment Q of +547 mb (Stone, IAEA, INDC(NDS)-0833, 2021). A site's number counts its element's sites in the structure's order.", "At Au1 the isomer shift comes out as −0.20 mm/s.", "At Au1 the calculation gives a contact hyperfine field of zero.", "At Au2 the isomer shift comes out as +1.48 mm/s.", "At Au2, a coarser mesh of k-points changes the quadrupole splitting by 0.01 mm/s.", "At Au2 the calculation gives a contact hyperfine field of size 124.5 T.", "By Löwdin's projections in the DFT code, Au1's d orbitals hold 9.78 electrons, and dxy + dx²−y² − (dxz + dyz)/2 − dz² is −0.01, with z along the axis of Vzz; Au2's d orbitals hold 9.72 electrons, and dxy + dx²−y² − (dxz + dyz)/2 − dz² is 0.00, with z along the axis of Vzz. These counts move charge from anions to cations, so they compare only between sites with like neighbours, and to about 0.03 electron. A positive imbalance makes Vzz more positive, but uneven p orbitals, which aren't counted, often outweigh it.", "The isomer shift is against a source in Pt, from the density at the nucleus by a straight line that is fitted to the measured shifts of 12 sites. It misses those by nearly a fifth of their range, so the shift isn't given as a value.", "The remaining notes are on the crystal's structure and ground state.", "The crystal's relaxation moved far from the starting structure.", "The crystal's relaxation began in space group Pmmm with 4 atoms in the primitive cell, and ended within 0.03 Å of the higher symmetry of space group P4/mmm."]}, "run_times": {"this_property": ["r²SCAN single point with electric field gradients (8 atoms, 3,128 k-points, spin-polarised): 75 s on 16 vCPUs (Intel Xeon).", "r²SCAN single point with electric field gradients on a coarser k-mesh as a check (8 atoms, 1,428 k-points, spin-polarised): 75 s on 16 vCPUs (Intel Xeon).", "r²SCAN single point (8 atoms, 1,632 k-points, spin-polarised): 34 s on 16 vCPUs (AMD EPYC).", "Together these used 49 vCPU-minutes."]}}